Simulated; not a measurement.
{"material": "amorphous Hf₃₁Si₂₅Al₂₂Y₂₂ oxide", "nominal_atomic_percent": {"Al": 7.91, "Hf": 11.15, "O": 64.03, "Si": 8.99, "Y": 7.91}, "how_its_cells_were_made": "The learned potential PET-MAD-S 1.6 cooled 6 melts of about 100 atoms (starting temperature 4300 to 4500 K) at 94 to 99 K/ps, with its pressure corrected to DFT's, to 45% of their starting temperature, and then to 300 K in a few ps. VASP, in r²SCAN+rVV10 without spin, then relaxed each glass's atoms and volume at 0 K. Springs kept the hot anions from pairing. So fast a quench leaves more disorder than a real glass has, and the composition may really crystallise or unmix.", "cell": "Number 1 of 6. One cell's values scatter about the glass's.", "atoms_in_the_cell": {"Al": 8, "Hf": 11, "O": 64, "Si": 9, "Y": 8}, "structure": {"method": "A learned potential's quench, last relaxed in r²SCAN+rVV10 by our DFT code.", "cubic_cell_side_angstrom": 10.677, "positions_angstrom": {"Al": [[4.6, 4.68, 7.49], [9.83, 2.27, 6.98], [8.72, 9.86, 6.78], [7.73, 8.7, 4.18], [5.91, 4.64, 10.08], [1.29, 2.93, 9.15], [4.62, 6.65, 0.61], [9.66, 4.57, 1.09]], "Hf": [[5.1, 3.05, 2.2], [3.56, 4.71, 4.57], [6.84, 6.03, 2.67], [3.86, 1.89, 10.17], [6.94, 0.79, 3.73], [4.93, 9.59, 1.72], [7.04, 7.72, 8.93], [5.45, 10.11, 6.87], [10.28, 8.09, 9.17], [8.11, 9.23, 1.36], [1.69, 3.09, 2.12]], "O": [[3.75, 0.22, 6.32], [5.11, 0.84, 2.67], [7.43, 4.64, 9.27], [8.86, 8.54, 5.55], [9.69, 3.74, 10.22], [8.22, 7.67, 2.73], [2.68, 2.0, 8.58], [8.26, 0.46, 0.77], [4.64, 5.81, 5.94], [6.56, 9.55, 2.91], [1.27, 1.26, 2.71], [1.51, 7.59, 2.17], [5.71, 2.17, 0.21], [3.45, 0.22, 0.7], [10.36, 9.36, 7.58], [9.3, 0.76, 6.34], [6.0, 1.43, 7.37], [5.26, 4.65, 3.53], [7.97, 4.7, 4.02], [8.5, 2.12, 4.36], [4.07, 3.35, 6.3], [9.73, 3.26, 2.35], [8.2, 5.37, 1.4], [1.84, 5.1, 6.21], [5.71, 1.96, 4.86], [3.05, 5.94, 0.78], [2.43, 9.44, 9.03], [8.8, 10.21, 3.31], [3.37, 2.86, 3.49], [3.41, 3.13, 1.04], [7.43, 9.67, 8.05], [4.82, 8.54, 5.7], [5.05, 8.56, 8.34], [0.9, 7.3, 10.52], [8.35, 2.0, 9.08], [3.24, 6.54, 3.81], [6.68, 7.06, 4.62], [1.43, 4.36, 3.87], [10.62, 9.89, 10.44], [5.57, 4.86, 1.11], [9.12, 3.81, 7.5], [6.95, 10.17, 5.37], [6.54, 6.89, 7.11], [3.42, 5.85, 8.14], [0.12, 2.98, 5.65], [8.56, 8.12, 10.37], [0.18, 1.79, 8.34], [5.43, 7.43, 1.96], [1.19, 2.39, 0.17], [0.67, 5.07, 1.34], [4.77, 3.8, 9.06], [5.74, 6.47, 9.9], [6.36, 4.0, 6.74], [7.11, 2.65, 2.45], [3.27, 9.24, 2.96], [6.38, 9.42, 0.23], [1.17, 4.56, 8.73], [3.92, 8.42, 0.11], [8.87, 7.04, 8.1], [1.37, 0.47, 5.37], [10.13, 5.6, 5.41], [1.51, 8.41, 4.68], [4.67, 0.1, 9.14], [0.98, 7.01, 7.86]], "Si": [[2.46, 7.89, 3.52], [1.89, 5.66, 7.84], [1.55, 6.39, 1.0], [4.0, 9.26, 9.35], [8.36, 3.32, 3.28], [0.61, 4.47, 5.27], [5.54, 7.14, 5.82], [5.59, 2.61, 6.34], [8.59, 3.61, 9.04]], "Y": [[9.96, 1.31, 10.52], [6.79, 0.67, 9.7], [10.33, 0.87, 4.22], [3.18, 0.7, 4.24], [0.08, 7.66, 5.99], [1.77, 0.26, 7.44], [1.81, 9.45, 0.68], [8.03, 5.41, 6.28]]}}, "density": {"method": "The volume that VASP's r²SCAN+rVV10 gave after the learned potential's quench.", "known_error": "It was 4% from the measured density (root mean square) in 45 oxide glasses and dense films.", "g_per_cm3": 5.69}, "thermal_conductivity": {"method": "Calculated by the harmonic theory of Allen and Feldman, in r²SCAN+rVV10 without spin, by our plane-wave PAW DFT code. That relaxed the cell's atoms again at its volume, to 0.003 eV/Å, and found its force constants by perturbation theory, at 500 eV and Γ. They were interpolated to 4×4×4 wavevectors, with the long-ranged forces of the Born charges. A mode's diffusivity sums its couplings to the others by the heat flux, and we gave that sum's delta function a Gaussian's standard deviation of 1.3 meV, which is four spacings of the lower half of the modes. The modes have Bose–Einstein statistics, and the structure is frozen at every temperature. Anharmonicity, the long free paths of sound waves, any electrons' heat and a film's interfaces are left out.", "known_error": "It usually reads low, and it failed its check on films. For about 55 bulk oxide glasses at room temperature, it gave a median 0.8 of the measured value, and 0.65 to 1.1 for eight in ten. About a quarter of those were measured as diffusivities, which we multiplied by our own heat capacities. For 19 oxide and nitride films the median was 0.8 too, but that range was 0.5 to 1.6, and it predicted the changes between one laboratory's films no better than assuming none. In–Zn and In–Ga–Zn oxides read 0.45 to 0.75, and no oxide of Hf or Zr could be checked. Other temperatures are nearly unchecked, and the cold values can be much lower still, as Si₃N₄'s was at 100 K.", "at_300_k_w_per_m_k": 0.838, "along_x_y_and_z_at_300_k_w_per_m_k": [0.863, 0.806, 0.846], "by_temperature_w_per_m_k": {"100 K": 0.406, "150 K": 0.569, "200 K": 0.689, "250 K": 0.776, "300 K": 0.838, "400 K": 0.918, "500 K": 0.963, "600 K": 0.991}}, "dielectric_response": {"method": "Perturbation theory in r²SCAN+rVV10 by our DFT code, on a shifted 2×2×2 mesh, with the ions' part from the harmonic modes at Γ. One soft mode can dominate that part in a cell.", "known_error": "These weren't themselves checked against measurements. In 356 oxide cells both constants were a median 2% above those of a method in VASP, whose static constant erred by about 25% against measured oxides. That one was 1.6 to 1.8 times too high for five of nine films with much La or Zr, and only 0.4 to 0.6 of the four highest measured constants, those of Nb₂O₅, SrTa₂O₆, LaLuO₃ and a bismuth borate.", "electronic_dielectric_constant": 3.48, "static_dielectric_constant": 13.7, "mean_born_charges_e": {"Al": 2.9, "Hf": 4.69, "O": -2.11, "Si": 3.38, "Y": 3.76}}, "run_times": ["r²SCAN+rVV10 relaxation, perturbation theory with a field and Allen–Feldman sums in our DFT code (100 atoms): 612 s on 16 vCPUs (AMD EPYC)."]}